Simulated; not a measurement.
{"formula": "PdAgZn3", "space_group": "P2_1/m", "property": "optical response and colour of a metal", "method": {"name": "r²SCAN", "program": "dft", "known_error": "In our tests on 21 metals, its reflectance near 633 nm missed the measured one by 4 percentage points in the median, but by 19 to 28 in copper, TiN and AuAl₂, and in an earlier test by 38 in VN."}, "notes": ["The spectrum is that of independent particles, without local fields or spin–orbit coupling. The free electrons' damping isn't calculated, but taken as 0.1 eV. The transitions between bands are smeared by 0.1 eV, and their lifetimes, which would smooth peaks and dips, are left out.", "A reflectance is a flat surface's at normal incidence, and the colour is that of its mirror reflection in daylight. They and ε are means over polarisations. The film is free-standing and has that mean ε, and the sunlight is AM1.5G. The sphere is far smaller than the wavelength, and a value for a range is a mean over photon energy. The dip is the lowest clear local minimum from 390 to 750 nm, and its place is only rough.", "r²SCAN puts the filled d bands of Ag too high, so any transitions from them begin too low, in a true metal by some tenths of an eV.", "The lowest plasmon is taken as the first energy at which ε₁ rises through zero with an ε₂ under 2, or under 5 if that zero is sharp. The strongest peak of energy loss can lie far higher. Over 8 eV ε₁ often grazes zero, so the plasmon can be many eV wide, and another zero could have counted. Its energy hasn't been tested against measurement."], "values": {"unscreened_plasma_energy_of_free_electrons_eV": 7.55, "least_unscreened_plasma_energy_over_polarisations_eV": 5.7, "polarisation_of_plasmon_and_onset": "in the direction in which the crystal conducts best", "lowest_plasmon_eV": 10.48, "interband_onset_eV": null, "reflectance_percent": {"450 nm": 54, "550 nm": 77, "633 nm": 78, "650 nm": 78}, "permittivity_at_633_nm": {"ε1": -17, "ε2": 12}, "dip_in_reflectance": {"wavelength_nm": 410, "reflectance_percent": 42}, "interband_ε2": {"0.5 eV": 74, "0.75 eV": 36, "1 eV": 22, "1.25 eV": 18, "1.5 eV": 15, "2 eV": 11, "3 eV": 6.7, "5 eV": 4.9}, "plasmonic_quality_−ε1/ε2_at_633_nm": 1.4, "colour_CIELAB": {"L*": 90, "a*": -5, "b*": 18, "C*": 18}, "sunlight_absorbed_by_an_opaque_piece_percent": 22, "daylight_through_a_10_nm_film_percent": 37, "width_of_hyperbolic_range_eV": 0.0, "absorption_of_a_small_sphere_in_water_um2_per_um3": {"400 to 700 nm": 27, "700 to 1350 nm": 2.4}, "mean_interband_ε2_from_800_to_2500_nm": 29}, "structure": {"cell": {"a": 4.553, "b": 4.46, "c": 7.506, "beta": 107.66}, "sites": [["Pd", "2e", 0.1115, 0.25, 0.2939], ["Ag", "2e", 0.3052, 0.25, 0.7014], ["Zn", "2e", 0.5022, 0.25, 0.1002], ["Zn", "2e", 0.7079, 0.25, 0.5015], ["Zn", "2e", 0.9026, 0.25, 0.9077]], "relaxed_in": "r²SCAN", "starting_structure": "a calculated one from the Alexandria database"}, "ground_state": {"method": "r²SCAN", "program": "dft", "energy_above_hull_meV_per_atom": 45, "magnetic_order": "none"}, "notes_on_the_results": {"notes": ["The free electrons' plasma energy is 7.55 eV (8.5 along b, 8.1 along a and 5.7 perpendicular to the ab plane). The plasmon is given for light polarised in the direction in which the crystal conducts best. With the transitions between bands, the lowest plasmon lies at 10.48 eV, where that polarisation's ε₁ rises through zero and ε₂, with the free electrons' part, is 1.8.", "Up to 8 eV, the mean ε₂ of the transitions between bands has a local peak of 9.6 at 3.8 eV. For light polarised in the direction in which the crystal conducts best, the ε₂ of the transitions between bands is already over 1 at 0.3 eV, the lowest energy that is looked at, so no onset is given. A clear window, in which it stays under 1 just above the plasmon, is looked for only where the plasmon lies under 5 eV.", "At 633 nm, depending on the polarisation, the reflectance runs from 72 to 81%, a contrast of 9 points.", "Between 0.5 and 5 eV, a small sphere of it in water absorbs with its most prominent peak at 2.78 eV, where its cross-section for each volume is 53 μm² per μm³ and ε is −4.3 + 5.4i for the polarisation that absorbs most. By 5 eV that cross-section has risen further, to 107. The sphere's plasmon needs ε₁ near −3.5 and a small ε₂.", "From 2.99 eV to 3.66 eV, ε₁ is negative for one polarisation and positive for another. But to count as hyperbolic it has to be larger in size than ε₂ in both, and no such range is 0.05 eV wide. Within that stretch it comes nearest at 3.12 eV, where ε is −2.6 + 7.4i along b and 0.85 + 8.4i nearly perpendicular to the ab plane.", "The remaining notes are on the crystal's structure and ground state.", "The crystal's relaxation began in space group P-1 with 10 atoms in the primitive cell, and ended within 0.03 Å of the higher symmetry of space group P2_1/m."]}, "run_times": {"this_property": ["r²SCAN single point with independent-particle optics (10 atoms, 400 k-points, 200-point k-mesh for the optics, 131 bands, k·p interpolation between the k-points): 81 s on 16 vCPUs (AMD EPYC)."]}}